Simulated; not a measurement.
{"formula": "Hf2Hg", "space_group": "I4/mmm", "property": "surface energy and work function", "of": {"face": "(1 0 1)", "termination": "half a plane of Hg, with Hf at 1.07 Å beneath it as cut"}, "method": {"name": "r²SCAN on a slab", "program": "dft", "known_error": "In our r²SCAN tests, work functions were 0.2 eV too low on average and up to 0.7 (37 faces of 16 crystals), and five elements' mean surface energies within 21% of measurement; compounds' are untested."}, "notes": ["The surface stress is rough: in our test on one face of a metal, it went from 0.8 to 1.9 N/m with the mesh and the thickness.", "The cut leaves half of one plane on each side, and a face that ends in a whole plane can have very different values.", "The cut breaks 19.9 Hf–Hf (3.07 to 3.34 Å), 19.9 Hf–Hg (3.04 Å) and 5.0 Hg–Hg (3.34 Å) bonds per nm², for the two new faces together.", "The slab is bare and stoichiometric. A learned potential (PET-OMat) chose its cut and starting positions, from which r²SCAN relaxed it. A reconstruction may have been missed, and no other thickness was tried.", "The values leave out spin–orbit coupling."], "values": {"surface_energy_J_per_m2": 1.9, "work_function_eV": 3.91, "tensile_surface_stress_averaged_over_directions_N_per_m": 2.3, "outer_atoms_move_out_from_slab_middle_A": {"Hg": -0.1}}, "structure": {"cell": {"a": 3.343, "c": 11.549}, "sites": [["Hf", "4e", 0, 0, 0.3347], ["Hg", "2a", 0, 0, 0]], "relaxed_in": "r²SCAN", "starting_structure": "a calculated one from the Materials Project", "slab": {"atoms": 30, "thickness_A": 16.1, "surface_cell": {"a": 3.34, "b": 12.02, "gamma": 90.0}}}, "ground_state": {"method": "r²SCAN", "program": "dft", "energy_above_hull_meV_per_atom": 0, "magnetic_order": "none"}, "notes_on_the_results": {"notes": ["Another cut of this face gives 1.86 J/m²."]}, "run_times": {"this_property": ["The learned potential PET-OMat, first guess at the structure, which DFT may not use (3 atoms): 10 s on 4 vCPUs (AMD EPYC).", "The learned potential PET-OMat, screening and relaxations of candidate slabs, 3 runs (at most 112 atoms): from 26 s (1 face) to 1.7 min (13 faces) on 16 vCPUs (AMD EPYC), summing to 2.7 min.", "r²SCAN relaxation in a fixed cell, 2 runs (cell with vacuum, 4 steps): 32 s (9 atoms, 121 k-points) and 64 s (18 atoms, 64 k-points) on 4 vCPUs (AMD EPYC 9R45).", "r²SCAN relaxation in a fixed cell, 3 runs (cell with vacuum): from 46 s (18 atoms, 55 k-points, 5 steps) to 78 s (30 atoms, 33 k-points, 7 steps) on 16 vCPUs (AMD EPYC), summing to 3.0 min.", "r²SCAN single point, 8 runs: from 51 s (9 atoms, 289 k-points, cell with vacuum) to 13 min (18 atoms, 119 k-points, cell with vacuum) on 4 vCPUs, summing to 23 min.", "r²SCAN single point, 2 runs (cell with vacuum): 42 s (15 atoms, 153 k-points) and 89 s (30 atoms, 85 k-points) on 16 vCPUs (AMD EPYC).", "Together these used 3.8 vCPU-hours.", "These runs were for 5 cuts of its faces together."]}}